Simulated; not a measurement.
{"formula": "RbMgF3", "space_group": "Pm-3m", "property": "lattice thermal conductivity", "of": {"temperature_K": 600}, "method": {"name": "the phonons' Boltzmann equation with three-phonon, four-phonon and isotope scattering, and wave-like tunnelling between branches, on forces from r²SCAN", "program": "The DFT code, phono3py 4.13 and FourPhonon 1.3, with our own scripts for the force constants", "known_error": "In our test of r²SCAN near 300 K on 7 crystals with such strongly damped phonons, it was typically a factor of 1.4 from the measured value, and mostly too low."}, "notes": ["The crystal is taken as perfectly ordered, and any mixing of its elements on one kind of site, as in a solid solution, would usually lower the conductivity, and greatly if their masses differ widely.", "The conductivity is a mean over directions, for the perfect lattice as it is at 0 K, whether or not that survives to this temperature.", "The force constants were fitted to the forces in 74 randomly displaced supercells, with Born charges found by perturbation theory with r²SCAN.", "The strongest bonds set the cubic forces' share, which says little of a loosely held atom.", "The carriers' medians are weighted by the heat that each mode carries, and that of the free path needn't be the product of the other two. These medians follow whichever modes still carry the heat, so more scattering can raise them.", "Branches are counted from the lowest at each wavevector.", "The phonons' mesh has 2,197 wavevectors, and a listed mode's share of the heat is that of all its equivalent wavevectors together. The modes nearest Γ also stand for the longer waves that the mesh misses, so their shares, and those of the lowest frequencies, depend on the mesh. The four-phonon rates are sampled at random, so the lifetime and share of a mode that is scattered mostly that way can be far off.", "Tunnelling between branches is in the conductivity, and is left out of the shares of the heat and of the medians.", "Wavevectors q are in the reciprocal axes of the conventional cell.", "The remaining notes are on the crystal's structure and ground state.", "The gap of a halide in r²SCAN is typically 25 to 35% too narrow, by our tests."], "caution": "Some of these results are doubtful; see the notes after them.", "structure": {"cell": {"a": 4.06}, "sites": [["Rb", "1a", 0, 0, 0], ["Mg", "1b", 0.5, 0.5, 0.5], ["F", "3c", 0, 0.5, 0.5]], "relaxed_in": "r²SCAN", "starting_structure": "a calculated one from the Materials Project"}, "values": {"conductivity_W_per_m_K": 2.9, "isotopically_pure_conductivity_W_per_m_K": 3.0, "conductivity_in_100_nm_grains_W_per_m_K": 2.6, "frequency_below_which_heat_is_carried_in_100_nm_grains_cm-1": {"50%": 117, "90%": 304}, "percent_of_heat_by_the_lowest_three_branches_in_100_nm_grains": 51, "lattice_thermal_diffusivity_mm2_per_s": 0.98, "isochoric_heat_capacity_MJ_per_m3_K": 2.99, "heat_carriers": {"median_free_path_nm": 3.2, "median_speed_km_per_s": 2.8, "median_lifetime_ps": 1.5, "percent_of_heat_capacity_that_carries_half_the_heat": 3.3}, "frequency_below_which_heat_is_carried_cm-1": {"50%": 96, "90%": 295}, "percent_of_heat_by_frequency_cm-1": {"0 to 50": 25, "50 to 100": 28, "100 to 150": 5, "150 to 200": 11, "200 to 250": 13, "250 to 300": 10, "300 to 350": 3, "350 to 400": 4, "over 400": 2}, "percent_of_heat_by_branch": {"1": 17, "2": 21, "3": 19, "4": 2, "5": 5, "6": 5, "7 to 15": 30}, "modes_that_carry_the_most_heat": [{"branch": 3, "at": "q = (1/13, 1/13, 0)", "equivalent_wavevectors": 12, "frequency_cm-1": 51, "speed_km_per_s": 5.5, "lifetime_ps": 7.0, "percent_of_heat": 4.5}, {"branch": 2, "at": "q = (1/13, 1/13, 0)", "equivalent_wavevectors": 12, "frequency_cm-1": 32, "speed_km_per_s": 3.5, "lifetime_ps": 15, "percent_of_heat": 3.8}, {"branch": 3, "at": "q = (1/13, 0, 0)", "equivalent_wavevectors": 6, "frequency_cm-1": 35, "speed_km_per_s": 5.4, "lifetime_ps": 10, "percent_of_heat": 3.7}, {"branch": 2, "at": "q = (1/13, 0, 0)", "equivalent_wavevectors": 6, "frequency_cm-1": 23, "speed_km_per_s": 3.6, "lifetime_ps": 24, "percent_of_heat": 3.7}, {"branch": 1, "at": "q = (1/13, 0, 0)", "equivalent_wavevectors": 6, "frequency_cm-1": 23, "speed_km_per_s": 3.6, "lifetime_ps": 24, "percent_of_heat": 3.7}, {"branch": 1, "at": "q = (1/13, 1/13, 0)", "equivalent_wavevectors": 12, "frequency_cm-1": 29, "speed_km_per_s": 3.1, "lifetime_ps": 11, "percent_of_heat": 2.2}, {"branch": 2, "at": "q = (2/13, 1/13, 0)", "equivalent_wavevectors": 24, "frequency_cm-1": 50, "speed_km_per_s": 3.3, "lifetime_ps": 6.0, "percent_of_heat": 2.1}, {"branch": 3, "at": "q = (2/13, 1/13, 0)", "equivalent_wavevectors": 24, "frequency_cm-1": 77, "speed_km_per_s": 4.7, "lifetime_ps": 2.5, "percent_of_heat": 1.9}], "heat_capacity_weighted_anharmonic_linewidth_percent_of_frequency": 5.6, "cubic_forces_at_classical_thermal_displacements_percent_of_harmonic": 25, "four_phonon_percent_of_heat_carrying_phonons_scattering": 18, "tunnelling_percent_of_conductivity": 14}, "ground_state": {"method": "r²SCAN", "program": "dft", "energy_above_hull_meV_per_atom": 0, "magnetic_order": "none"}, "notes_on_the_results": {"notes": ["The conductivity would be 22% higher without four-phonon scattering, and 1% lower in the relaxation-time approximation.", "Our own correction for the longest sound waves, which phono3py's mesh samples poorly, gives 8% of the conductivity.", "The grains' walls are taken to scatter every phonon. The conductivity in grains includes 0.42 W/(m K) of tunnelling, which was calculated again with the walls' scattering added to the modes' widths.", "Tunnelling isn't calculated again for the mean values without four-phonon scattering and with one isotope of each element, but is held at 0.42 W/(m K).", "By the fitted force constants, the lowest optical mode at Γ is 156 cm⁻¹, with 49% of its kinetic energy on Rb, 37% on F and 15% on Mg; and the lowest mode of the waves that double the cell, at X, is 103 cm⁻¹, moving the atoms mostly across the wavevector, with 97% of its kinetic energy on Rb. A mode can be low because its atoms are heavy, so these shares needn't show which atom is held most loosely.", "At 600 K its phonons are strongly damped. Heat then also shifts their frequencies, which is left out, and can change the value by a third or more.", "A separate calculation of its harmonic spectrum, by frozen waves, found no imaginary mode at its own wavevectors."]}, "run_times": {"this_property": ["Drawing of randomly displaced supercells: 1 s on 4 vCPUs (Intel Xeon).", "r²SCAN single point, 78 runs: from 6 s (20 atoms, 2×2×2 k-mesh) to 17 s (30 atoms, 12 k-points) on 4 vCPUs (AMD EPYC), summing to 14 min.", "r²SCAN DFPT permittivity and Born charges with their ground state (5 atoms, 128 k-points, further k-points of its own for the field's response): 8 s on 4 vCPUs (AMD EPYC).", "phono3py and FourPhonon, phonon Boltzmann transport with three-phonon scattering and randomly sampled four-phonon processes, after a fit of force constants to given forces (5 atoms, 2,197 three-phonon q-points): 61 s on 16 vCPUs (Intel Xeon).", "Together these used 73 vCPU-minutes."]}}